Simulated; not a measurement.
{"series": "Wet etching of SiH₂(SiH₃)–SiH₃, with 2 further water molecules", "what_changes": "the etchant", "about": "These values are gathered from the members' own records, and the series may have further members that aren't given here. A pair of members is compared in the methods that have both. The methods disagree on it if two put it in opposite orders, each by more than any stated margin, and it's otherwise too close to tell if one is within that margin. Signs are counted likewise. A percentage is null where the mean size is within the margin. Agreement between methods doesn't show that they're right.", "quantities": [{"quantity": "the free-energy barrier at 25 °C, in kJ/mol, as the largest rise from the separate reactants, their complex or an intermediate", "methods_and_checks": ["Each cluster is a free molecule, whose name gives the bond that breaks after a dash, or as atoms 1 and 2 of its SMILES, and one step's rate isn't a film's etch rate. The functionals' values are def2-TZVPD single points by PySCF 2.15.1, in SMD water unless another continuum is named, on B3LYP-D4's structures, which a learned potential proposed, and with B3LYP-D4's vibrations. Any CCSD(T) is Psi4 1.11's DLPNO, with MP2's correction to the basis limit and ωB97M-V's solvation. The separate reactants are the cluster alone, and the etchant with its waters, each at 1 mol/L but for water, which is pure. Every method's barrier is along the path whose top is the lowest found by ωB97M-V, though it may start from a minimum beside that path, and every method's highest free energy is on that same path, which needn't be the lowest by the other methods. These calculations missed their check against measurements. ωB97M-V's barriers are 13 kJ/mol (17%) off on average for molecules in water, and order 49 of 53 clearly different pairs rightly, but its differences are about as far off as the measured ones are large. Against films' etch rates it's 27 kJ/mol (30%) off for Si, Ge and their compounds, and 44 (54%) too low for metals' oxides. It orders only 24 of 35 clear pairs of films rightly, and wrongly makes nitride faster than silica in dilute HF, and Ge slower than Si in H₂O₂.", {"for": ["OH⁻"], "about": "Water's own path also runs in such a bath, so a barrier above water's doesn't mean that this etchant slows the step."}, {"for": ["H₂O₂, as an oxidant", "HO₂⁻, as an oxidant"], "about": "In our oxidations by peroxides, ωB97M-V is on average 14 kJ/mol (about 12% of the barrier) above CCSD(T) at 100 highest saddles whose O–O is over 1.7 Å, by up to 49, but on average level with it at 292 shorter ones. So a barrier with a long O–O is probably too high, and its choice between two mechanisms with unlike O–O lengths is unreliable."}, {"for": ["H₂O₂, as an oxidant", "HO₂⁻, as an oxidant"], "about": "The products' complex is the lowest oxidised form that was found, which may lie further steps beyond the last saddle."}], "members": [{"member": "water", "note": "Direct.", "ωB97M-V": 151.3, "PBE0-D3(BJ)": 146.0, "r²SCAN-D4": 142.7, "LC-ωPBE-D3(BJ)": 163.8, "CCSD(T)": 168.1, "ωB97M-V in C-PCM": 161.7}, {"member": "OH⁻", "note": "Associative.", "ωB97M-V": 38.4, "PBE0-D3(BJ)": 42.7, "r²SCAN-D4": 41.1, "LC-ωPBE-D3(BJ)": 54.4, "CCSD(T)": 43.8, "ωB97M-V in C-PCM": 37.8}, {"member": "HF", "note": "Associative.", "ωB97M-V": 120.2, "PBE0-D3(BJ)": 120.3, "r²SCAN-D4": 115.5, "LC-ωPBE-D3(BJ)": 130.9, "CCSD(T)": 139.4, "ωB97M-V in C-PCM": 143.2}, {"member": "F⁻", "note": "Associative. Its record lists a doubt.", "ωB97M-V": 80.7, "PBE0-D3(BJ)": 94.9, "r²SCAN-D4": 90.2, "LC-ωPBE-D3(BJ)": 106.6, "CCSD(T)": 91.3, "ωB97M-V in C-PCM": 77.7}, {"member": "HF₂⁻", "note": "Associative.", "ωB97M-V": 105.5, "PBE0-D3(BJ)": 115.6, "r²SCAN-D4": 104.2, "LC-ωPBE-D3(BJ)": 126.2, "CCSD(T)": 124.3, "ωB97M-V in C-PCM": 105.3}, {"member": "H₂O₂, as an oxidant", "note": "Oxidation in several steps. Its record lists a doubt.", "ωB97M-V": 125.7, "PBE0-D3(BJ)": 128.5, "r²SCAN-D4": 122.7, "LC-ωPBE-D3(BJ)": 139.6, "CCSD(T)": 138.0, "ωB97M-V in C-PCM": 135.1}, {"member": "HO₂⁻, as an oxidant", "note": "Oxidation in several steps. Its record lists a doubt.", "ωB97M-V": 57.7, "PBE0-D3(BJ)": 51.3, "r²SCAN-D4": 32.4, "LC-ωPBE-D3(BJ)": 86.5, "CCSD(T)": 49.3, "ωB97M-V in C-PCM": 46.5}], "agreement": {"margin": 4.0, "all methods": {"on_each_member's_sign": {"agree": 7, "disagree": 0}, "on_each_pair's_order": {"agree": 19, "disagree": 2}}, "PBE0-D3(BJ) against ωB97M-V": {"on_each_member's_sign": {"agree": 7, "disagree": 0}, "on_each_pair's_order": {"agree": 21, "disagree": 0}, "mean_difference": 2.83, "mean_absolute_difference_as_percent_of_the_mean_size": 6.4, "mean_absolute_difference_in_changes_between_members_as_percent_of_their_mean_size": 18.8}, "r²SCAN-D4 against ωB97M-V": {"on_each_member's_sign": {"agree": 7, "disagree": 0}, "on_each_pair's_order": {"agree": 20, "disagree": 1}, "mean_difference": -4.39, "mean_absolute_difference_as_percent_of_the_mean_size": 8.1, "mean_absolute_difference_in_changes_between_members_as_percent_of_their_mean_size": 25.4}, "LC-ωPBE-D3(BJ) against ωB97M-V": {"on_each_member's_sign": {"agree": 7, "disagree": 0}, "on_each_pair's_order": {"agree": 21, "disagree": 0}, "mean_difference": 18.4, "mean_absolute_difference_as_percent_of_the_mean_size": 18.9, "mean_absolute_difference_in_changes_between_members_as_percent_of_their_mean_size": 17.1}, "CCSD(T) against ωB97M-V": {"on_each_member's_sign": {"agree": 7, "disagree": 0}, "on_each_pair's_order": {"agree": 20, "disagree": 0, "too_close_to_tell": 1}, "mean_difference": 10.7, "mean_absolute_difference_as_percent_of_the_mean_size": 13.5, "mean_absolute_difference_in_changes_between_members_as_percent_of_their_mean_size": 22.5}, "ωB97M-V in C-PCM against ωB97M-V": {"on_each_member's_sign": {"agree": 7, "disagree": 0}, "on_each_pair's_order": {"agree": 20, "disagree": 1}, "mean_difference": 3.97, "mean_absolute_difference_as_percent_of_the_mean_size": 8.5, "mean_absolute_difference_in_changes_between_members_as_percent_of_their_mean_size": 27.1}}}, {"quantity": "the path's highest free energy above the separate reactants at 25 °C, in kJ/mol", "methods_and_checks": ["Each cluster is a free molecule, whose name gives the bond that breaks after a dash, or as atoms 1 and 2 of its SMILES, and one step's rate isn't a film's etch rate. The functionals' values are def2-TZVPD single points by PySCF 2.15.1, in SMD water unless another continuum is named, on B3LYP-D4's structures, which a learned potential proposed, and with B3LYP-D4's vibrations. Any CCSD(T) is Psi4 1.11's DLPNO, with MP2's correction to the basis limit and ωB97M-V's solvation. The separate reactants are the cluster alone, and the etchant with its waters, each at 1 mol/L but for water, which is pure. Every method's barrier is along the path whose top is the lowest found by ωB97M-V, though it may start from a minimum beside that path, and every method's highest free energy is on that same path, which needn't be the lowest by the other methods. These calculations missed their check against measurements. ωB97M-V's barriers are 13 kJ/mol (17%) off on average for molecules in water, and order 49 of 53 clearly different pairs rightly, but its differences are about as far off as the measured ones are large. Against films' etch rates it's 27 kJ/mol (30%) off for Si, Ge and their compounds, and 44 (54%) too low for metals' oxides. It orders only 24 of 35 clear pairs of films rightly, and wrongly makes nitride faster than silica in dilute HF, and Ge slower than Si in H₂O₂.", {"for": ["OH⁻"], "about": "Water's own path also runs in such a bath, so a barrier above water's doesn't mean that this etchant slows the step."}, {"for": ["H₂O₂, as an oxidant", "HO₂⁻, as an oxidant"], "about": "In our oxidations by peroxides, ωB97M-V is on average 14 kJ/mol (about 12% of the barrier) above CCSD(T) at 100 highest saddles whose O–O is over 1.7 Å, by up to 49, but on average level with it at 292 shorter ones. So a barrier with a long O–O is probably too high, and its choice between two mechanisms with unlike O–O lengths is unreliable."}, {"for": ["H₂O₂, as an oxidant", "HO₂⁻, as an oxidant"], "about": "The products' complex is the lowest oxidised form that was found, which may lie further steps beyond the last saddle."}], "members": [{"member": "water", "ωB97M-V": 151.3, "PBE0-D3(BJ)": 146.0, "r²SCAN-D4": 142.7, "LC-ωPBE-D3(BJ)": 163.8, "CCSD(T)": 168.1, "ωB97M-V in C-PCM": 161.7}, {"member": "OH⁻", "ωB97M-V": 38.4, "PBE0-D3(BJ)": 42.7, "r²SCAN-D4": 41.1, "LC-ωPBE-D3(BJ)": 54.4, "CCSD(T)": 43.8, "ωB97M-V in C-PCM": 37.8}, {"member": "HF", "ωB97M-V": 120.2, "PBE0-D3(BJ)": 120.3, "r²SCAN-D4": 115.5, "LC-ωPBE-D3(BJ)": 130.9, "CCSD(T)": 139.4, "ωB97M-V in C-PCM": 143.2}, {"member": "F⁻", "ωB97M-V": 80.7, "PBE0-D3(BJ)": 94.9, "r²SCAN-D4": 90.2, "LC-ωPBE-D3(BJ)": 106.6, "CCSD(T)": 91.3, "ωB97M-V in C-PCM": 77.7}, {"member": "HF₂⁻", "ωB97M-V": 105.5, "PBE0-D3(BJ)": 115.6, "r²SCAN-D4": 104.2, "LC-ωPBE-D3(BJ)": 126.2, "CCSD(T)": 124.3, "ωB97M-V in C-PCM": 105.3}, {"member": "H₂O₂, as an oxidant", "ωB97M-V": 125.7, "PBE0-D3(BJ)": 128.5, "r²SCAN-D4": 122.7, "LC-ωPBE-D3(BJ)": 139.6, "CCSD(T)": 138.0, "ωB97M-V in C-PCM": 135.1}, {"member": "HO₂⁻, as an oxidant", "ωB97M-V": 57.7, "PBE0-D3(BJ)": 51.3, "r²SCAN-D4": 32.4, "LC-ωPBE-D3(BJ)": 86.5, "CCSD(T)": 49.3, "ωB97M-V in C-PCM": 46.5}], "agreement": {"margin": 4.0, "all methods": {"on_each_member's_sign": {"agree": 7, "disagree": 0}, "on_each_pair's_order": {"agree": 19, "disagree": 2}}, "PBE0-D3(BJ) against ωB97M-V": {"on_each_member's_sign": {"agree": 7, "disagree": 0}, "on_each_pair's_order": {"agree": 21, "disagree": 0}, "mean_difference": 2.83, "mean_absolute_difference_as_percent_of_the_mean_size": 6.4, "mean_absolute_difference_in_changes_between_members_as_percent_of_their_mean_size": 18.8}, "r²SCAN-D4 against ωB97M-V": {"on_each_member's_sign": {"agree": 7, "disagree": 0}, "on_each_pair's_order": {"agree": 20, "disagree": 1}, "mean_difference": -4.39, "mean_absolute_difference_as_percent_of_the_mean_size": 8.1, "mean_absolute_difference_in_changes_between_members_as_percent_of_their_mean_size": 25.4}, "LC-ωPBE-D3(BJ) against ωB97M-V": {"on_each_member's_sign": {"agree": 7, "disagree": 0}, "on_each_pair's_order": {"agree": 21, "disagree": 0}, "mean_difference": 18.4, "mean_absolute_difference_as_percent_of_the_mean_size": 18.9, "mean_absolute_difference_in_changes_between_members_as_percent_of_their_mean_size": 17.1}, "CCSD(T) against ωB97M-V": {"on_each_member's_sign": {"agree": 7, "disagree": 0}, "on_each_pair's_order": {"agree": 20, "disagree": 0, "too_close_to_tell": 1}, "mean_difference": 10.7, "mean_absolute_difference_as_percent_of_the_mean_size": 13.5, "mean_absolute_difference_in_changes_between_members_as_percent_of_their_mean_size": 22.5}, "ωB97M-V in C-PCM against ωB97M-V": {"on_each_member's_sign": {"agree": 7, "disagree": 0}, "on_each_pair's_order": {"agree": 20, "disagree": 1}, "mean_difference": 3.97, "mean_absolute_difference_as_percent_of_the_mean_size": 8.5, "mean_absolute_difference_in_changes_between_members_as_percent_of_their_mean_size": 27.1}}}, {"quantity": "the free energy of the whole reaction with the neutral reagent, between separate molecules with no explicit water at 25 °C, in kJ/mol", "methods_and_checks": ["Each cluster is a free molecule, whose name gives the bond that breaks after a dash, or as atoms 1 and 2 of its SMILES, and one step's rate isn't a film's etch rate. The functionals' values are def2-TZVPD single points by PySCF 2.15.1, in SMD water unless another continuum is named, on B3LYP-D4's structures, which a learned potential proposed, and with B3LYP-D4's vibrations. Any CCSD(T) is Psi4 1.11's DLPNO, with MP2's correction to the basis limit and ωB97M-V's solvation. The separate reactants are the cluster alone, and the etchant with its waters, each at 1 mol/L but for water, which is pure.", "Against eight measured equilibria, ωB97M-V's net reactions are 28 kJ/mol (109%) too favourable for the four in which HF replaces a borate's OH, and 6 (47%) off on average for the rest.", {"for": ["HF"], "about": "Against the NBS tables (Wagman et al., J. Phys. Chem. Ref. Data 11, Suppl. 2, 1982), ωB97M-V in SMD hydrates a lone HF 14 kJ/mol (43%) too weakly, and a water 4 kJ/mol (16%) too strongly, which by itself makes the side with HF too high."}], "members": [{"member": "water", "ωB97M-V": -72.9, "PBE0-D3(BJ)": -51.1, "r²SCAN-D4": -63.9, "LC-ωPBE-D3(BJ)": -58.8, "CCSD(T)": -66.5, "ωB97M-V in C-PCM": -77.0}, {"member": "HF", "ωB97M-V": -104.9, "PBE0-D3(BJ)": -81.4, "r²SCAN-D4": -97.3, "LC-ωPBE-D3(BJ)": -89.7, "CCSD(T)": -98.3, "ωB97M-V in C-PCM": -106.2}, {"member": "H₂O₂, as an oxidant", "ωB97M-V": -490.0, "PBE0-D3(BJ)": -463.2, "r²SCAN-D4": -476.5, "LC-ωPBE-D3(BJ)": -479.0, "CCSD(T)": -498.5, "ωB97M-V in C-PCM": -492.0}], "agreement": {"margin": 4.0, "all methods": {"on_each_member's_sign": {"agree": 3, "disagree": 0}, "on_each_pair's_order": {"agree": 3, "disagree": 0}}, "PBE0-D3(BJ) against ωB97M-V": {"on_each_member's_sign": {"agree": 3, "disagree": 0}, "on_each_pair's_order": {"agree": 3, "disagree": 0}, "mean_difference": 24.0, "mean_absolute_difference_as_percent_of_the_mean_size": 10.8, "mean_absolute_difference_in_changes_between_members_as_percent_of_their_mean_size": 1.2}, "r²SCAN-D4 against ωB97M-V": {"on_each_member's_sign": {"agree": 3, "disagree": 0}, "on_each_pair's_order": {"agree": 3, "disagree": 0}, "mean_difference": 10.0, "mean_absolute_difference_as_percent_of_the_mean_size": 4.5, "mean_absolute_difference_in_changes_between_members_as_percent_of_their_mean_size": 1.4}, "LC-ωPBE-D3(BJ) against ωB97M-V": {"on_each_member's_sign": {"agree": 3, "disagree": 0}, "on_each_pair's_order": {"agree": 3, "disagree": 0}, "mean_difference": 13.4, "mean_absolute_difference_as_percent_of_the_mean_size": 6.0, "mean_absolute_difference_in_changes_between_members_as_percent_of_their_mean_size": 1.0}, "CCSD(T) against ωB97M-V": {"on_each_member's_sign": {"agree": 3, "disagree": 0}, "on_each_pair's_order": {"agree": 3, "disagree": 0}, "mean_difference": 1.5, "mean_absolute_difference_as_percent_of_the_mean_size": 3.2, "mean_absolute_difference_in_changes_between_members_as_percent_of_their_mean_size": 3.6}, "ωB97M-V in C-PCM against ωB97M-V": {"on_each_member's_sign": {"agree": 3, "disagree": 0}, "on_each_pair's_order": {"agree": 3, "disagree": 0}, "mean_difference": -2.47, "mean_absolute_difference_as_percent_of_the_mean_size": 1.1, "mean_absolute_difference_in_changes_between_members_as_percent_of_their_mean_size": 0.7}}}]}